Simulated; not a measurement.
{"formula": "PbTe", "space_group": "Fm-3m", "property": "the optical frequencies, with the atoms that move in each", "method": {"name": "lattice dynamics at Γ, starting from the crystal as relaxed in optB88-vdW", "program": "VASP 6.6.1", "run_in": "optB88-vdW", "as_run": ["VASP calculated the vibrations at Γ from displacements in optB88-vdW, for the relaxed crystal."], "in_general": "The harmonic frequencies at the zone centre of the primitive cell are calculated in the ground state's own method and magnetic order, for a metal or an insulator. They leave out the longitudinal shift, anharmonicity and the rest of the zone, so they can't show that a crystal is stable. Against 15 or more crystals' measurements, r²SCAN's and HSE06's highest frequency was typically 2 or 3% off, more if soft. Our DFT code gives the force constants, or VASP the forces on displaced atoms, from which our own scripts take them. The scripts impose the crystal's symmetry and the acoustic sum rule, and find the modes."}, "notes": ["VASP calculated the vibrations at Γ from displacements in optB88-vdW, for the relaxed crystal."], "structure": {"cell": {"a": 6.555}, "sites": [["Pb", "4a", 0, 0, 0], ["Te", "4b", 0.5, 0.5, 0.5]], "relaxed_in": "optB88-vdW", "starting_structure": "a measured one from the Crystallography Open Database"}, "values": {"lowest_optical_vibration_at_Γ_in_cm⁻¹": 32, "highest_vibration_at_Γ_without_the_longitudinal_shift_in_cm⁻¹": 32}, "notes_on_the_results": {"notes": ["Optical vibrations at Γ in cm⁻¹: 32 (×3). Its kinetic energy is 62% Te and 38% Pb. In a polar crystal these are the transverse frequencies.", "Each element's frequency in cm⁻¹, if one of its atoms moved in every primitive cell, all in step, with the other atoms held, as a root mean square over sites and directions: Pb 20 and Te 25. The root mean square of all the frequencies at Γ, with the three acoustic ones as zero, is 22 cm⁻¹."]}, "run_times": {"this_calculation": ["VASP, optB88-vdW forces in one displaced cell for Γ phonons, 4 runs (2 atoms): from 21 s (7×7×7 k-mesh) to 48 s (11×11×11 k-mesh) on 16 vCPUs (AMD EPYC), summing to 2.0 min."]}}